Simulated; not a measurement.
{"formula": "Ca3In2Si3O12", "space_group": "Ia-3d", "property": "point defect", "of": {"defect": "Ca on In's site"}, "method": {"name": "HSE06 supercell at one k-point, with the atoms held where r²SCAN left them after a search in PBEsol, and corrected for its size", "program": "VASP 6.6.1, with our DFT code for the band gap and the permittivities, and pydefect 0.10.1 for the correction", "known_error": "This sort of defect wasn't checked systematically, but donors' levels deeper than 0.1 eV were 0.3 eV from measured ones on average, and anion vacancies' 0.5 eV; it binds localised holes less deeply than our study in r²SCAN, by up to 2 eV in the widest gaps."}, "notes": ["This Ca has no valence electron left to give once the defect's charge is −1, so at +1 the further holes are on the host's atoms. Only the nearest neighbours are listed, so longer bonds may be left out.", "The remaining notes are on the crystal's structure and ground state.", "The gap in r²SCAN is typically 20 to 30% too narrow, by our tests."], "caution": "Some of these results are doubtful; see the notes after them.", "structure": {"cell": {"a": 12.331}, "sites": [["Ca", "24c", 0.125, 0, 0.25], ["In", "16a", 0, 0, 0], ["Si", "24d", 0.375, 0, 0.25], ["O", "96h", 0.0404, 0.0528, 0.6611]], "relaxed_in": "r²SCAN", "starting_structure": "a calculated one from the Materials Project"}, "values": {"host_band_gap_eV": 5.66, "stable_charges": [1, -1], "transition_levels": [{"charges": "+1/-1", "above_valence_band_eV": 1.0, "below_conduction_band_eV": 4.66}]}, "ground_state": {"method": "r²SCAN", "program": "our DFT code", "energy_above_hull_meV_per_atom": 0, "magnetic_order": "none"}, "notes_on_the_results": {"notes": ["Charges from +3 to −1 were calculated, in a supercell of 80 atoms whose images lie 10.7 Å apart. There, at one mean-value k-point, away from Γ, VASP relaxed 19 defect structures with PBEsol, and then, with r²SCAN, the best at each charge that the defect held. A relaxation stops, often at its first step in the second functional, once it is predicted to gain under 4 meV more in the first or 8 meV in the second, and that gain is counted. One that runs out of steps may have up to 50 meV left. The size correction (after Kumagai and Oba) uses a static permittivity of 9.6.", "VASP then ran HSE06 on three of the defect's structures and on the perfect cell, with the atoms held. Those are the states that were stable in r²SCAN or might become so, and the hybrid hasn't tested any other charge. The valence-band top is the perfect cell's highest level, moved by r²SCAN's step from its k-point to the true top, and the gap of 5.7 eV is HSE06's by our DFT code.", "As the Fermi level rises through the gap, the defect's charge goes from +1 to −1. (+1/−1) lies 1.00 eV above the valence-band top and 4.66 eV below the conduction-band bottom. It takes more than one electron at once (negative U), and there the charge 0 lies 0.18 eV higher.", "Counting from the valence-band top, the study from r²SCAN's energies, in the same gap, has (+1/0) unsettled at 0.36 eV; (0/−1) at 1.47 eV. That study's energy at a charge of 0 isn't plain r²SCAN's, whose self-interaction tends to spread a carrier. The trapped hole's energy is taken from its orbital, as calculated in the same structure without that carrier.", "At a charge of −1, it has 6 O at 2.27 Å, where In had 6 O at 2.15 Å. At a charge of +1, it has 6 O at 2.23 to 2.49 Å, where In had 6 O at 2.15 Å, and 2 O atoms have moved 0.6 to 0.8 Å off their sites, and two O have formed a bond of 1.52 Å.", "At a charge of +1, HSE06 leaves a force of 1.2 eV/Å, net of any in the perfect cell, on an atom, so that state might gain up to some tenths of an eV by relaxing. With self-interaction taken out, the study in r²SCAN traps a hole 1.47 eV from the valence-band top, at a charge of 0. Methods can differ by half an eV or more on such a carrier, even on one structure.", "HSE06 often makes so wide a gap too narrow, by a few tenths of an eV or, in the widest, by over 2 eV, so levels may lie further from one edge or both than is given, and one just inside the true gap may be missed."]}, "run_times": {"this_property": ["Our DFT code, r²SCAN single point (80 atoms, 3×3×3 k-mesh): 11 s on 16 vCPUs (AMD EPYC).", "Our DFT code, HSE06 single point (80 atoms, 2×2×2 k-mesh): 2.9 min on 32 vCPUs (AMD EPYC).", "Our DFT code, r²SCAN single point with band energies (80 atoms, 3×3×3 k-mesh, bands at 4 k-points): 12 s on 16 vCPUs (AMD EPYC).", "Our DFT code, r²SCAN DFPT Γ-point phonons, permittivity and Born charges with their ground state (80 atoms, 3×3×3 k-mesh, further k-points of its own for the field's response): 5.4 min on 16 vCPUs (AMD EPYC).", "pydefect, finite-size charge corrections, 25 runs: 2 to 3 s each on 4 vCPUs, summing to 62 s.", "Its runs, timed or not, include those on the perfect crystal, and the semilocal search for the defect's structures."]}}